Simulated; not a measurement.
{"defect": "a vacancy of O", "passivant": "2 F", "place": "0.6 Å into the amorphous InGaZn₄O₇ from interface 1, amorphous InGaZn₄O₇ under amorphous HfO₂", "stack": "amorphous HfO₂ on amorphous InGaZn₄O₇", "series": ["the passivants of one O vacancy (at O142, a vacancy of O) in a stack of amorphous HfO₂ on amorphous InGaZn₄O₇, by the passivant", "2 F at the O vacancy of amorphous InGaZn₄O₇ in a stack of amorphous HfO₂ on amorphous InGaZn₄O₇, by its depth at interface 1, amorphous InGaZn₄O₇ under amorphous HfO₂"], "model": "The clean cell has 263 atoms and is 11.0 × 11.0 Å in the plane. It repeats 14 Å of amorphous InGaZn₄O₇ and 12 Å of amorphous HfO₂, with no vacuum. The periodic stack has 14 Å of amorphous InGaZn₄O₇ and 12 Å of amorphous HfO₂, with two abrupt interfaces and no hydrogen. Both glasses were melted and quenched together, with walls to keep their cations from mixing, on the learned potential NEP89, and then annealed on the learned potential PET-MAD, while a restraint kept the layers from polarising along the normal. This one was chosen from 10 that r²SCAN relaxed, by their energies, gaps, built-in fields and odd coordinations. r²SCAN aged it by keeping whichever of 560 local disturbances lowered it, and relaxed its atoms and its period at a fixed area. It is one model of many possible local structures.", "method": "Plane-wave PAW DFT in our DFT code, with waves that fade out about a cutoff of 510 eV and end at 561, the one k-point (¼, ¼, ¼) and 0.01 eV of Gaussian smearing. The meta-GGA r²SCAN and the screened hybrid HSE06 each relaxed all the atoms, at a fixed lattice. The learned potential PET-MAD, which knows no charge, relaxed 52 starts of the bare defect and 60 with the passivant, and proposed their forms. Rough neutral single points, and then the relaxed states' orbitals, suggested which charges could be stable with the Fermi level between about 0.0 and 4.1 eV on HSE06's scale below. No charge past ±4 was tried, nor past ±2 in a cell that differs from the clean one only by an O atom or an added H. r²SCAN relaxed the likeliest forms, and any that were built by rule, with the charge +2, +1 or 0 when bare and +2, +1 or 0 with the passivant. In each charge that the bare defect or the passivated one held, it also relaxed any new form among the lowest two that another learned potential found from those forms and 32 or more distortions. For the bare and the passivated defect that search had two rounds, whose starts and forms are counted together, repeats included. The second had more and other distortions, and handed up to twice as many forms to r²SCAN. HSE06 relaxed the lowest of them, and further starts. Each charge's lowest state was then solved again with a free spin and a search for lower electronic states. A charge counts only if it stays at the defect, and its periodic images are removed by this study's own solution of Komsa and Pasquarello's model for layered dielectrics. The single points are only of the charges that HSE06 holds. So small a cell can't show a shallow level. A layer's band edges are calculated apart, in the same functional on a k-mesh, and lined up by the potential at its inner atoms. They are the bulk material's, and lack a thin layer's confinement, though a monolayer's are those of the lone sheet. A crystal's have r²SCAN's shift from spin–orbit coupling, which nothing else has, and a glass's lie in the tails of its bands. No energy has vibrations or temperature.", "known_errors": "Against 10 measured activation energies of H₂'s reaction with dangling bonds and of the H's loss, with zero-point terms, HSE06 was 0.35 eV off on average (16% of their size). That missed our marks, but beat predicting no change between like cases. The others' mean misses were: HISS 0.36 eV (17%), r²SCAN 0.39 eV (18%). At the Si and Ge of a channel, its barriers counted from H₂ in the gas were on average 0.33 eV too low (21%), and its energies to free an H atom 0.48 eV too high (18%). Some of the measured barriers count from H₂ dissolved in the oxide, which could move that first error by 0.1 eV (6%) either way. Those are all in Si, SiGe, SiC or SiO₂, and no other material's, passivant's or step's energy was checked. r²SCAN's anharmonic X–H stretches were on average 2.6% from 12 measured ones, some of them on free surfaces. That failed our check, as it did no better between like cases than predicting no change. Against 10 measured levels of dangling bonds at Si and SiC under SiO₂, HSE06 was 0.58 eV off on average (28% of the gap). That failed our check, as it did no better between like cases than predicting no change. On Si its +1/0 levels were on average 0.31 eV too low (28%), and its 0/−1 levels 0.13 eV too high (12%). On SiC those of a C adatom over a second-layer C, which may not be the measured centre, were 2.01 eV too high (62%). Against 46 measured levels of main-group defects in bulk crystals, placed in the middle of such stacks' channels, HSE06 gave a value for 43, and was 0.13 eV off on average (7% of the gap). That missed our marks, but beat predicting no change between like cases. Against 24 measured levels of transition metals placed likewise, HSE06 was 0.18 eV off on average (13% of the gap). That passed our check. Against 9 measured levels in insulators, which are less surely assigned, HSE06 gave a value for 7, and was 0.54 eV off on average (8% of the insulator's calculated gap), mostly too low. That missed our marks, but beat predicting no change between like cases. Against 36 measured valence offsets at insulators, HSE06 was 0.73 eV off on average (36% of their size), mostly too low. That missed our marks, but beat predicting no change between like cases. HSE06's isotropic hyperfine couplings were a median of 22% from 9 measured ones. That missed our marks, but beat predicting no change between like cases. A 4×4 k-mesh moved r²SCAN's formation energies of seven defects by up to 0.03 eV (about 1%) in a stack on Si that is 12 Å wide, and a Si vacancy's by 0.18 eV (about 5%) in one of 11 Å. The search for forms had one round unless the method says two, and it can miss a lower one, above all in a glass. After one round, a harder search put some charge over 0.1 eV lower in r²SCAN in 18 of 70 random defects, by 0.55 eV on average (19% of those formation energies) and up to 1.3. After two, a third round did so in 8 of 50 others, by 0.47 eV on average (23% of those formation energies) and up to 1.0. A state with fewer than two unpaired electrons had our DFT code's light search for lower electronic states, and its standard one lowered none of 180 such states. In 139 defects, VASP's r²SCAN levels on the same structures differed by 0.02 eV on average (0.8% of the first layer's HSE06 gap). In 73 cases drawn at random, a wider search from another seed found a passivated form over 0.1 eV lower in r²SCAN for 21, by up to 3.44 eV (74% of its binding energy). In 69 cases, VASP's r²SCAN binding energy on the same structures differed by 0.03 eV on average (0.5%).", "notes": ["The lone interstitial: In HSE06's charge −1 it brings the new bonds In16–F264 and Zn63–F264.", "In HSE06 the valence band of amorphous HfO₂ reaches into the gap of amorphous InGaZn₄O₇, to 0.30 eV, so a level or a Fermi level under that lies in that band.", "Bare: In r²SCAN charge +2 lies 1.83 eV lower, by its relaxation alone, once the defect has moved to a site nearby, which isn't counted here.", "Bare: In HSE06's charge +2 the stack has rebonded well beyond the defect, and an atom over 5 Å away has moved by over 1 Å. Its energy and levels include that rearrangement.", "Bare: No vacancy was annealed. An ionic glass can close up around an ionised one, so charge +2 may reach lower forms, which would raise its levels. In two bulk cells of amorphous IGZO, anneals gained 0.5 to 0.9 eV, though much of that may have been the glass's own ageing.", "Bare: A level within about 1 eV of an edge of amorphous InGaZn₄O₇ may be that of a carrier which the glass traps by itself, beside the defect.", "Bare: At a level outside the gap of amorphous InGaZn₄O₇, one of the two charges would in time give its carrier to those bands. It stays at the defect here, since this thin cell's gap is wider or its own atoms hold it.", "With the passivant: In charge 0 the atoms ended in different forms in HSE06 and r²SCAN, so part of their difference is one of structure.", "With the passivant: Other charges were tried only in r²SCAN, which gave none that HSE06 took up. This cell can't show a shallow level.", "Bare: In HSE06's charge +2 and +1 the atoms that have moved or rebonded reach nearly or right across the cell, so that form may need its own periodic images. "], "conventions": "Edges, levels and orbitals count from each functional's own valence edge of amorphous InGaZn₄O₇, where that layer comes nearest to the bare defect, though a lone interstitial inside that layer counts from the edge at its own place. A built-in field makes that edge vary with depth, which moves any energy that changes the charge. A binding energy is what it takes to remove the passivant, and a reaction energy is negative where passivation gives energy off. An energy at an edge or at mid-gap has the Fermi level there in amorphous InGaZn₄O₇, and each defect in its lowest held charge. Atoms keep their numbers in the clean stack, added ones follow those, and z runs across the layers. Each near atom is at its periodic image nearest the defect, so a bond may cross the cell's edge. An IAO charge is an atom's charge in our DFT code's intrinsic atomic orbitals.", "band_edges_eV": {"HSE06": {"amorphous InGaZn₄O₇": {"valence": 0.0, "conduction": 2.47}, "amorphous HfO₂": {"valence": 0.3, "conduction": 5.85}}, "HISS": {"amorphous InGaZn₄O₇": {"valence": 0.0, "conduction": 3.4}, "amorphous HfO₂": {"valence": 0.34, "conduction": 6.7}}, "TASK": {"amorphous InGaZn₄O₇": {"valence": 0.0, "conduction": 2.25}, "amorphous HfO₂": {"valence": 0.11, "conduction": 5.43}}, "r²SCAN": {"amorphous InGaZn₄O₇": {"valence": 0.0, "conduction": 1.32}, "amorphous HfO₂": {"valence": 0.15, "conduction": 4.6}}}, "binding_energy_eV": {"against 2 free F atoms": {"with both in charge 0": {"HSE06": 10.05, "HISS": 10.6, "r²SCAN": 10.64}, "at the valence edge": {"HSE06": 4.09, "HISS": 3.28, "r²SCAN": 6.67}, "at mid-gap": {"HSE06": 6.56, "HISS": 6.68, "r²SCAN": 7.99}, "at the conduction edge": {"HSE06": 9.04, "HISS": 10.07, "r²SCAN": 9.31}}, "against 2 separate atoms of interstitial F, as found at one place 6.1 Å into the amorphous InGaZn₄O₇": {"at the valence edge, where HSE06 gives that the charge −1": {"HSE06": 2.26, "r²SCAN": 2.31}, "at mid-gap, where HSE06 gives that the charge −1": {"HSE06": 2.26, "r²SCAN": 2.31}, "at the conduction edge, where HSE06 gives that the charge −1": {"HSE06": 2.26, "r²SCAN": 2.31}}}, "reaction_energy_at_mid-gap_eV": {"exchanging atoms with F₂ molecules": {"HSE06": -5.01, "HISS": -5.38, "r²SCAN": -6.28}, "from 2 HF, giving off H₂": {"HSE06": 0.8, "HISS": 0.7, "r²SCAN": -0.65}}, "effect on the gap of amorphous InGaZn₄O₇": {"bare, it has the charge +2 across the gap, as a fixed charge or an ionised donor; with the passivant, it is neutral across the gap": ["HSE06", "HISS", "r²SCAN"]}, "lowest_held_charges_as_the_Fermi_level_rises_through_that_gap": {"bare": {"HSE06": ["+2"], "HISS": ["+2"], "TASK": ["+2", "0"], "r²SCAN": ["+2"]}, "passivated": {"HSE06": ["0"], "HISS": ["0"], "r²SCAN": ["0"]}}, "charge_transition_levels_eV": {"bare": {"+2/+1, which are never the lowest together in HSE06": {"HSE06": 3.43, "HISS": 4.17, "TASK": 2.42, "r²SCAN": 2.33}, "+2/0": {"HSE06": 2.98, "HISS": 3.66, "TASK": 2.0, "r²SCAN": 1.98}, "+1/0, which are never the lowest together in HSE06": {"HSE06": 2.52, "HISS": 3.15, "TASK": 1.59, "r²SCAN": 1.64}}, "passivated": "No deep level was found."}, "agreement_of_the_functionals": {"spread_of_the_binding_energy_at_mid-gap": "1.43 eV, or 22% of HSE06's binding energy", "all_give_the_reaction_with_the_elements_one_sign": true, "all_give_one_effect_on_the_gap": true}, "bare_at_mid-gap_in_HSE06": [{"charge": "+2", "net_spin_moment_mu_B": 0, "atoms": [{"atom": "Ga6", "bonds_angstrom": {"O104": 1.824, "O201": 1.863, "O131": 1.866, "O220": 1.933}, "bond_angles_degrees": [90.4, 104.2, 113.2, 113.5, 114.5, 118.1], "iao_charge": 0.98, "iao_charge_in_the_clean_stack": 0.95}, {"atom": "Zn53", "bonds_angstrom": {"O111": 1.947, "O217": 1.97, "O92": 2.004, "O240": 2.056}, "bond_angles_degrees": [89.3, 94.1, 94.5, 101.0, 118.5, 161.4], "iao_charge": 1.49, "iao_charge_in_the_clean_stack": 1.49}, {"atom": "Hf174", "bonds_angstrom": {"O245": 1.986, "O116": 2.019, "O81": 2.04, "O243": 2.059, "O190": 2.16}, "iao_charge": 1.51, "iao_charge_in_the_clean_stack": 1.5}, {"atom": "In15", "bonds_angstrom": {"O123": 2.053, "O240": 2.07, "O109": 2.092, "O140": 2.125}, "bond_angles_degrees": [98.9, 100.6, 106.0, 107.1, 116.6, 128.3], "iao_charge": 1.11, "iao_charge_in_the_clean_stack": 1.08}, {"atom": "O83", "bonds_angstrom": {"Ga9": 1.891, "Zn59": 1.938, "In22": 2.066}, "bond_angles_degrees": [91.5, 120.5, 137.4], "iao_charge": -0.98, "iao_charge_in_the_clean_stack": -0.93}, {"atom": "O111", "bonds_angstrom": {"Zn64": 1.941, "Zn53": 1.947, "Zn62": 2.034, "Zn33": 2.063}, "bond_angles_degrees": [87.2, 91.6, 98.0, 100.5, 127.6, 133.0], "iao_charge": -1.36, "iao_charge_in_the_clean_stack": -1.26}, {"atom": "In21", "bonds_angstrom": {"O230": 2.022, "O100": 2.081, "O98": 2.136, "O137": 2.157, "O143": 2.202}, "iao_charge": 1.11, "iao_charge_in_the_clean_stack": 1.1}, {"atom": "O123", "bonds_angstrom": {"In15": 2.053, "Zn49": 2.103, "Ga7": 2.2, "In19": 2.345}, "bond_angles_degrees": [85.5, 90.8, 104.6, 113.2, 122.4, 137.2], "iao_charge": -0.93, "iao_charge_in_the_clean_stack": -0.96}], "distances_across_the_defect_angstrom": {"Ga6–Zn53": 4.23, "Zn53–Hf174": 4.33, "Ga6–Hf174": 4.95}, "new_bonds_angstrom": {"Ga6–O220": 1.93, "Ga7–O123": 2.2, "In21–O137": 2.16, "In21–O143": 2.2, "Zn24–O78": 1.99, "Zn29–O129": 2.17, "Zn33–O111": 2.06, "Zn35–O68": 1.99, "Zn47–O118": 2.23, "Zn53–O240": 2.06, "O131–Hf175": 2.19}, "broken_bonds_angstrom": {"In15–O83": 2.97, "In15–O111": 3.47, "In21–O123": 2.9, "In21–O240": 3.83, "Zn24–O68": 3.05, "Zn25–O87": 2.83, "Zn29–O116": 3.49, "Zn33–O261": 2.46, "Zn35–O104": 4.07, "Zn36–O220": 2.95, "Zn37–O220": 2.97, "Zn48–O143": 2.93, "O131–Hf162": 3.06}, "largest_move_of_a_host_atom_angstrom": {"within 5 Å": 1.05, "beyond": 1.16}, "included_correction_for_periodic_images_eV": 0.14}], "passivated_in_HSE06": [{"charge": "0", "net_spin_moment_mu_B": 0, "atoms": [{"atom": "F264", "bonds_angstrom": {"Ga6": 2.051, "Zn50": 2.083, "Hf162": 2.178}, "bond_angles_degrees": [98.5, 115.6, 115.9], "iao_charge": -0.57}, {"atom": "F265", "bonds_angstrom": {"Ga6": 1.953, "Hf174": 2.081}, "bond_angles_degrees": [161.5], "iao_charge": -0.5}, {"atom": "Ga6", "bonds_angstrom": {"O131": 1.834, "O104": 1.857, "O201": 1.866, "F265": 1.953, "F264": 2.051}, "iao_charge": 1.04, "iao_charge_in_the_clean_stack": 0.95}, {"atom": "Zn53", "bonds_angstrom": {"O111": 1.869, "O217": 1.901, "O92": 1.946}, "bond_angles_degrees": [99.2, 103.1, 151.0], "iao_charge": 1.5, "iao_charge_in_the_clean_stack": 1.49}, {"atom": "Hf174", "bonds_angstrom": {"O81": 2.034, "O245": 2.038, "O190": 2.042, "O243": 2.052, "F265": 2.081, "O116": 2.284}, "iao_charge": 1.51, "iao_charge_in_the_clean_stack": 1.5}, {"atom": "Zn50", "bonds_angstrom": {"O127": 1.898, "O98": 1.928, "O240": 1.954, "F264": 2.083}, "bond_angles_degrees": [78.3, 84.5, 104.3, 113.3, 130.7, 144.1], "iao_charge": 1.5, "iao_charge_in_the_clean_stack": 1.49}, {"atom": "O104", "bonds_angstrom": {"Ga6": 1.857, "Zn35": 1.973, "Zn62": 1.995, "Zn31": 2.125}, "bond_angles_degrees": [86.1, 91.5, 93.8, 109.9, 115.0, 135.0], "iao_charge": -1.2, "iao_charge_in_the_clean_stack": -1.18}, {"atom": "O131", "bonds_angstrom": {"Ga6": 1.834, "Hf168": 2.177, "Hf175": 2.287}, "bond_angles_degrees": [113.6, 117.8, 119.4], "iao_charge": -0.84, "iao_charge_in_the_clean_stack": -0.83}], "distances_across_the_defect_angstrom": {"Ga6–Zn53": 3.85, "Ga6–Hf174": 3.98, "Zn53–Hf174": 3.98}, "new_bonds_angstrom": {"Ga6–F264": 2.05, "Ga6–F265": 1.95, "Zn31–O104": 2.13, "Zn50–F264": 2.08, "Zn59–O122": 2.27, "O131–Hf175": 2.29, "Hf162–F264": 2.18, "Hf174–F265": 2.08}, "broken_bonds_angstrom": {"Zn50–O104": 2.76, "O131–Hf162": 3.07}, "largest_move_of_a_host_atom_angstrom": {"within 5 Å": 0.69, "beyond": 0.68}, "included_correction_for_periodic_images_eV": 0.0, "near_atoms_angstrom": {"F265": [-0.49, 0.7, 0.32], "F264": [1.14, -0.97, -0.25], "Ga6": [1.41, 1.05, 0.02], "Zn53": [-0.67, -2.0, -1.08], "O104": [1.91, 0.82, -1.75], "O254": [0.5, -0.85, 2.56], "Hf174": [-2.47, 0.95, 0.91], "O131": [2.55, 0.68, 1.41], "O217": [-0.12, -3.0, 0.45], "O201": [1.07, 2.86, -0.24], "O111": [-0.33, -1.29, -2.77], "Hf162": [1.54, -2.22, 1.49], "O81": [-2.34, -0.67, 2.14], "O190": [-3.29, -0.35, -0.44], "O116": [-2.07, 2.58, -0.64], "Zn50": [2.43, -1.88, -1.59], "Zn62": [1.05, 0.04, -3.37], "O238": [0.99, 2.48, 2.46], "Zn33": [-1.67, 2.06, -2.53], "Zn46": [-0.68, 3.66, 0.11], "Hf168": [1.61, 0.76, 3.36], "Zn31": [1.33, 2.81, -2.23], "O92": [-2.5, -2.64, -1.22], "O245": [-2.18, 2.45, 2.25], "O127": [3.12, -2.48, 0.07], "Zn35": [3.75, 1.4, -2.18], "O240": [1.69, -3.49, -2.41], "O98": [2.91, -1.41, -3.4], "O243": [-4.32, 1.78, 0.63], "Hf175": [4.74, 1.32, 1.18]}}], "higher_forms_with_the_passivant": {"charge 0": {"r²SCAN": [{"eV_higher": 0.06, "net_spin_moment_mu_B": 0, "new_bonds_angstrom": {"Ga6–F264": 2.03, "Ga6–F265": 1.97, "Zn50–F264": 2.1, "Zn53–F264": 2.2, "O131–Hf175": 2.33, "Hf162–F264": 2.15, "Hf174–F265": 2.06}, "broken_bonds_angstrom": {"O131–Hf162": 3.0}}, {"eV_higher": 0.32, "net_spin_moment_mu_B": 0, "new_bonds_angstrom": {"Ga6–F264": 1.87, "Zn53–F265": 2.03, "O131–Hf175": 2.43, "Hf174–F264": 2.18, "Hf174–F265": 2.15}}]}}, "charges_tried_and_not_held_with_the_passivant": {"r²SCAN": {"+2": "a hole lay in the stack's own filled states, wholly or in part", "+1": "a hole lay in the stack's own filled states, wholly or in part"}}, "run_times": ["r²SCAN relaxation in our DFT code, 47 runs (262 to 264 atoms): 108 to 1,723 s each on 16 vCPUs (AMD EPYC, Intel Xeon).", "search of the defect's forms with the learned potential PET-MAD, 6 runs (262 to 264 atoms): 176 to 756 s each on 16 vCPUs (AMD EPYC, Intel Xeon).", "r²SCAN single point with a search for lower states in our DFT code, 7 runs (262 to 264 atoms): 173 to 546 s each on 32 vCPUs (AMD EPYC, Intel Xeon).", "r²SCAN rough single points on the proposed forms in our DFT code, 19 runs (262 to 264 atoms): 45 to 532 s each on 16 vCPUs (AMD EPYC, Intel Xeon).", "relaxations with a learned potential, and not DFT, 10 runs (262 to 264 atoms): 8 to 19 s each on one shared H100.", "HSE06 relaxation in our DFT code, 2 runs (262 to 263 atoms): 42 to 56 s each on one H200.", "HSE06 single point with a search for lower states in our DFT code (263 atoms): 1,211 s on 32 vCPUs (AMD EPYC).", "HSE06 relaxation in our DFT code, 3 runs (262 to 264 atoms): 31 to 36 s each on one H100.", "HSE06 relaxation in our DFT code, 5 runs (262 to 264 atoms): 400 to 1,179 s each on 32 vCPUs (AMD EPYC).", "HSE06 single point with a search for lower states in our DFT code, 5 runs (262 to 264 atoms): 62 to 109 s each on one H200.", "HISS single point with a search for lower states in our DFT code, 2 runs (262 to 264 atoms): 82 to 98 s each on one H200.", "HISS single point with a search for lower states in our DFT code (263 atoms): 1,617 s on 32 vCPUs (AMD EPYC).", "HISS single point with a search for lower states in our DFT code, 2 runs (262 atoms): 97 to 157 s each on one H100.", "TASK single point with a search for lower states in our DFT code, 4 runs (262 to 263 atoms): 174 to 686 s each on 32 vCPUs (AMD EPYC, Intel Xeon)."]}